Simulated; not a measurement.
{"material": "amorphous Ta₅₀Bi₂₆Al₁₄W₁₀ oxide", "family": "optical oxide films and glasses", "design": {"base": "Ta", "second": "Bi", "second_percent": 26, "third": "W", "third_percent": 10, "fourth": "Al", "fourth_percent": 14}, "nominal_atomic_percent": {"Al": 4.44, "Bi": 8.25, "O": 68.25, "Ta": 15.87, "W": 3.17}, "method": "One cell of this glass, which learned potentials quenched from the melt and DFT then relaxed. One cell's values scatter about the glass's. Springs kept the hot anions from pairing. So fast a quench leaves more disorder than a real glass has, and the composition may really crystallise or unmix. VASP then calculated the cells in r²SCAN+rVV10 at one k-point, without spin. A cell counts as relaxed if no force is over 0.15 eV/Å. A learned potential proposes how the ions follow a strain or a field, and directions in which it slides are pinned. That can leave one cell's modulus a fifth too high. The moduli are Voigt's averages, an upper bound. Neighbours are counted within 1.32 times the cation's usual distance to its three nearest anions, and their means are over the cations. The mean bond length averages each kind of bond's median. The formation energy is from the elements' crystals and molecules, whose runs had their own cutoff and k-meshes, with no correction. The electrons' responses are plain r²SCAN's. ε∞ and the Born charges are from our DFT code, by perturbation theory on a 3×3×3 mesh, and the ions' part of κ from its r²SCAN+rVV10 forces at one k-point. For the charges and the ions' part, our DFT code first relaxed each cell's atoms and volume again, in r²SCAN+rVV10. ε∞, the other values and any relaxed structure shown are of the cells as VASP had relaxed them. The spectrum is VASP's, of independent electrons on a 2×2×2 mesh, with the empty bands raised by HSE06's shift. Tauc's line is fitted where α is 30,000 to 200,000 per cm, and no gap is given where it ends well below the cells' lowest transitions. The index is at 633 nm, from our DFT code's ε∞, with that spectrum's dispersion.", "check_against_measurements": {"summary": "Against measurements on dense films and bulk glasses of oxides and oxynitrides, this method's mean error, and its root-mean-square error in a change, were: density 1% low and 5% (45 cases); Young's modulus 18% low and 21% (29 cases); index 1% high and 3% (34 cases); dielectric constant κ 3% low and 37% (76 cases); Tauc gap 13% low and 23% (31 cases, and 1 with no value). Over amorphous materials of all sorts, they were 1% high and 2% for 50 bond lengths, and 1% high and 13% for 53 coordination numbers. No formation energy or thermal conductivity was compared. Those cases had ε∞, the Born charges and the forces from VASP, so the index and κ with our DFT code's haven't been compared with measurements.", "properties": {"density": {"bar": "met", "least_change_taken_as_resolved": "12%"}, "Young's modulus": {"bar": "missed, with an error in a change of 21% (23% among films), against a bar of 11% and 64% for predicting no change", "least_change_taken_as_resolved": "26%"}, "refractive index": {"bar": "missed, with an error in a change of 4.1% among films, against a bar of 3.5% and 19% for predicting no change", "least_change_taken_as_resolved": "7%"}, "dielectric constant κ": {"bar": "missed, with an error in a change of 37% (45% among films), against a bar of 15% and 90% for predicting no change", "least_change_taken_as_resolved": "57%"}, "Tauc gap": {"bar": "missed, with an error in a change of 23%, against a bar of 9% and 39% for predicting no change", "least_change_taken_as_resolved": "26%"}, "mean bond length": {"bar": "missed, with an error in a change of 2.7% among films, against a bar of 2% and 22% for predicting no change", "least_change_taken_as_resolved": "4%"}, "mean coordination number": {"bar": "missed, with an error in a change of 13% (15% among films), against a bar of 10% and 69% for predicting no change", "least_change_taken_as_resolved": "17%"}}}, "atoms_in_the_cell": {"Al": 5, "Bi": 8, "O": 66, "Ta": 15, "W": 3}, "density_g_per_cm3": 7.204, "youngs_modulus_gpa": 65.167, "mean_coordination": 5.613, "mean_bond_length_angstrom": 2.052, "formation_energy_ev_per_atom": -2.624, "static_dielectric_constant": 19.671, "refractive_index": 2.099, "tauc_gap_ev": 4.319, "bulk_modulus_gpa": 61.222, "shear_modulus_gpa": 24.636, "electronic_dielectric_constant": 4.207, "hse06_gap_between_levels_at_gamma_ev": 4.262, "failures": [], "structure_from_the_learned_potential": {"cubic_cell_side_angstrom": 11.222, "positions_angstrom": {"Al": [[5.552, 6.309, 5.22], [7.194, 8.747, 3.448], [7.545, 0.714, 3.224], [4.587, 7.98, 7.542], [8.613, 2.174, 5.741]], "Bi": [[4.412, 10.793, 9.468], [2.904, 2.992, 1.467], [1.958, 0.031, 6.039], [1.653, 5.726, 10.145], [9.659, 2.9, 9.408], [4.364, 10.921, 2.819], [10.814, 4.994, 5.441], [9.771, 9.473, 5.897]], "O": [[1.508, 1.21, 4.227], [6.81, 2.486, 2.97], [10.539, 0.055, 2.669], [10.204, 2.831, 5.245], [0.483, 2.149, 9.633], [2.256, 4.473, 4.956], [6.165, 4.312, 9.001], [8.189, 1.233, 1.476], [11.178, 10.353, 0.389], [7.048, 5.111, 1.454], [1.681, 7.321, 2.821], [10.424, 8.871, 3.661], [6.764, 6.845, 3.872], [8.022, 10.251, 2.767], [4.255, 2.766, 5.887], [7.002, 2.795, 5.535], [2.9, 7.668, 7.689], [10.743, 5.209, 9.926], [10.867, 0.079, 5.586], [6.464, 2.749, 0.042], [10.33, 6.905, 6.904], [1.54, 5.331, 7.374], [4.291, 2.344, 3.134], [0.449, 7.365, 8.918], [3.951, 6.662, 4.268], [9.956, 6.043, 1.652], [1.059, 6.799, 5.151], [9.351, 3.454, 0.429], [8.776, 1.02, 4.422], [4.767, 9.744, 7.566], [2.45, 9.756, 1.637], [6.888, 5.91, 6.446], [5.492, 4.594, 4.306], [8.881, 4.908, 8.055], [3.457, 3.617, 8.654], [5.507, 1.458, 8.993], [8.349, 7.896, 2.263], [5.49, 9.258, 3.528], [2.697, 0.355, 8.274], [1.788, 2.538, 7.072], [0.82, 9.188, 6.575], [8.623, 9.82, 0.299], [6.586, 0.046, 6.723], [4.11, 4.025, 0.102], [11.15, 2.648, 2.584], [3.379, 1.776, 10.423], [5.803, 11.04, 0.924], [3.84, 10.535, 5.064], [8.389, 1.156, 9.946], [9.538, 6.37, 4.2], [0.396, 5.166, 3.288], [5.299, 8.008, 5.939], [5.993, 0.48, 4.187], [4.32, 5.492, 6.536], [10.952, 8.237, 1.356], [2.218, 9.743, 10.107], [9.001, 10.248, 7.833], [8.235, 7.113, 9.169], [1.771, 7.37, 0.165], [5.567, 7.084, 8.661], [8.878, 4.149, 2.868], [1.054, 4.325, 0.647], [6.779, 10.495, 9.614], [3.055, 4.929, 2.388], [7.455, 9.308, 5.146], [8.681, 1.821, 7.466]], "Ta": [[10.88, 1.323, 4.041], [1.185, 7.437, 7.079], [3.012, 4.225, 6.76], [10.702, 4.195, 1.673], [7.629, 3.256, 1.468], [7.459, 0.009, 0.103], [5.646, 9.962, 5.615], [9.885, 6.393, 8.702], [10.989, 7.168, 2.984], [7.73, 0.259, 8.197], [6.925, 5.877, 8.253], [8.109, 6.054, 2.77], [2.168, 2.034, 8.88], [9.807, 9.764, 1.849], [5.056, 3.058, 9.952]], "W": [[2.476, 5.908, 3.742], [5.453, 2.852, 4.532], [1.415, 9.206, 0.342]]}}, "structure_relaxed_by_dft": {"cubic_cell_side_angstrom": 11.22, "positions_angstrom": {"Al": [[5.551, 6.3, 5.212], [7.202, 8.76, 3.444], [7.544, 0.732, 3.21], [4.605, 7.992, 7.545], [8.609, 2.17, 5.744]], "Bi": [[4.41, 10.79, 9.492], [2.868, 2.968, 1.444], [1.94, 0.021, 6.06], [1.685, 5.7, 10.122], [9.661, 2.924, 9.394], [4.35, 10.96, 2.826], [10.844, 4.991, 5.449], [9.749, 9.427, 5.892]], "O": [[1.515, 1.19, 4.222], [6.812, 2.496, 2.972], [10.52, 0.06, 2.68], [10.204, 2.83, 5.252], [0.474, 2.144, 9.647], [2.214, 4.481, 4.967], [6.167, 4.314, 8.999], [8.199, 1.253, 1.478], [11.191, 10.35, 0.422], [7.041, 5.125, 1.457], [1.663, 7.31, 2.81], [10.418, 8.884, 3.658], [6.765, 6.866, 3.871], [7.994, 10.267, 2.727], [4.243, 2.761, 5.886], [6.996, 2.791, 5.545], [2.925, 7.667, 7.699], [10.762, 5.169, 9.897], [10.849, 0.071, 5.603], [6.444, 2.746, 0.05], [10.346, 6.903, 6.904], [1.558, 5.339, 7.401], [4.287, 2.323, 3.127], [0.457, 7.359, 8.935], [3.954, 6.668, 4.265], [9.937, 6.035, 1.637], [1.079, 6.805, 5.159], [9.343, 3.462, 0.421], [8.77, 1.026, 4.42], [4.788, 9.752, 7.571], [2.494, 9.735, 1.62], [6.902, 5.922, 6.427], [5.507, 4.591, 4.294], [8.889, 4.895, 8.048], [3.453, 3.61, 8.649], [5.472, 1.468, 8.981], [8.376, 7.908, 2.274], [5.503, 9.279, 3.555], [2.684, 0.339, 8.287], [1.773, 2.533, 7.079], [0.847, 9.187, 6.57], [8.63, 9.829, 0.272], [6.588, 0.061, 6.719], [4.083, 4.049, 0.083], [11.135, 2.641, 2.586], [3.374, 1.785, 10.449], [5.773, 11.084, 0.935], [3.847, 10.544, 5.073], [8.366, 1.165, 9.952], [9.54, 6.371, 4.206], [0.388, 5.173, 3.279], [5.312, 8.007, 5.938], [5.993, 0.509, 4.183], [4.327, 5.468, 6.514], [10.949, 8.223, 1.334], [2.208, 9.716, 10.094], [8.972, 10.221, 7.835], [8.239, 7.106, 9.17], [1.792, 7.347, 0.17], [5.582, 7.087, 8.655], [8.873, 4.158, 2.873], [1.059, 4.301, 0.64], [6.753, 10.51, 9.628], [3.052, 4.907, 2.408], [7.495, 9.324, 5.14], [8.693, 1.818, 7.468]], "Ta": [[10.877, 1.314, 4.058], [1.205, 7.436, 7.089], [3.015, 4.199, 6.754], [10.703, 4.19, 1.679], [7.629, 3.269, 1.46], [7.449, 0.024, 0.119], [5.645, 9.966, 5.614], [9.896, 6.393, 8.706], [10.967, 7.177, 2.97], [7.725, 0.262, 8.202], [6.934, 5.88, 8.238], [8.107, 6.057, 2.775], [2.16, 2.021, 8.889], [9.806, 9.77, 1.825], [5.051, 3.072, 9.953]], "W": [[2.469, 5.911, 3.748], [5.455, 2.84, 4.524], [1.427, 9.178, 0.344]]}}, "run_times": ["r²SCAN response to a field in our DFT code, 8 runs (97 to 98 atoms): 40 to 49 s each on one H100.", "r²SCAN+rVV10 relaxation in our DFT code, 4 runs (97 to 98 atoms): 75 to 109 s each on 8 vCPUs (AMD EPYC).", "r²SCAN+rVV10 force constants in our DFT code, along moves proposed by the learned potential PET-MAD-S 1.6, 4 runs (97 to 98 atoms): 169 to 349 s each on 8 vCPUs (AMD EPYC, Intel Xeon)."]}